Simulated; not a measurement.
{"formula": "BaSrTa2O7", "space_group": "Immm", "property": "lattice thermal conductivity", "of": {"temperature_K": 600}, "method": {"name": "the phonons' Boltzmann equation with three-phonon, four-phonon and isotope scattering, and wave-like tunnelling between branches, on forces from r²SCAN", "program": "The DFT code, phono3py 4.13 and FourPhonon 1.3, with our own scripts for the force constants", "known_error": "In our test of r²SCAN near 300 K on 7 crystals with such strongly damped phonons, it was typically a factor of 1.4 from the measured value, and mostly too low."}, "notes": ["The conductivity is a mean over directions, for the perfect lattice as it is at 0 K, whether or not that survives to this temperature.", "The force constants were fitted to the forces in 64 randomly displaced supercells, with Born charges found by perturbation theory with r²SCAN.", "The strongest bonds set the cubic forces' share, which says little of a loosely held atom.", "The carriers' medians are weighted by the heat that each mode carries, and that of the free path needn't be the product of the other two. These medians follow whichever modes still carry the heat, so more scattering can raise them.", "The carriers' speed along a direction is only its part that way, and the figures that name no direction are of the mean.", "Branches are counted from the lowest at each wavevector.", "The phonons' mesh has 270 wavevectors, and a listed mode's share of the heat is that of all its equivalent wavevectors together. The modes nearest Γ also stand for the longer waves that the mesh misses, so their shares, and those of the lowest frequencies, depend on the mesh.", "Tunnelling between branches is in the conductivity, and is left out of the shares of the heat and of the medians.", "The grains' walls are taken to scatter every phonon. The values by axis within one grain have the bulk crystal's tunnelling.", "Wavevectors q are in the reciprocal axes of the conventional cell.", "The values leave out spin–orbit coupling.", "The remaining notes are on the crystal's structure and ground state.", "The gap in r²SCAN is typically 20 to 30% too narrow, by our tests."], "caution": "Some of these results are doubtful; see the notes after them.", "structure": {"cell": {"a": 3.993, "b": 7.838, "c": 20.294}, "sites": [["Ba", "4i", 0, 0, 0.2378], ["Sr", "2a", 0, 0, 0], ["Sr", "2d", 0.5, 0, 0.5], ["Ta", "8l", 0, 0.2519, 0.3972], ["O", "4h", 0, 0.2129, 0.5], ["O", "4i", 0, 0, 0.3877], ["O", "4j", 0.5, 0, 0.0795], ["O", "8l", 0, 0.2464, 0.0924], ["O", "8l", 0, 0.2964, 0.3072]], "relaxed_in": "r²SCAN", "starting_structure": "a measured one from the Crystallography Open Database"}, "values": {"conductivity_W_per_m_K": 2.5, "conductivity_by_axis_W_per_m_K": {"a": 3.4, "b": 2.8, "c": 1.3}, "isotopically_pure_conductivity_W_per_m_K": 2.5, "conductivity_in_100_nm_grains_W_per_m_K": 2.2, "conductivity_by_axis_within_one_100_nm_grain_W_per_m_K": {"a": 3.1, "b": 2.6, "c": 1.1}, "frequency_below_which_heat_is_carried_in_100_nm_grains_cm-1": {"50%": 103, "90%": 360}, "percent_of_heat_by_the_lowest_three_branches_in_100_nm_grains": 40, "lattice_thermal_diffusivity_mm2_per_s": 0.93, "isochoric_heat_capacity_MJ_per_m3_K": 2.68, "heat_carriers": {"median_free_path_nm": 5.1, "median_speed_km_per_s": 2.6, "median_lifetime_ps": 1.9, "percent_of_heat_capacity_that_carries_half_the_heat": 1.9}, "heat_carriers_along_the_best_direction": {"median_speed_km_per_s": 2.1, "median_lifetime_ps": 1.5, "percent_of_heat_capacity_that_carries_half_the_heat": 2.0}, "heat_carriers_along_the_worst_direction": {"median_speed_km_per_s": 2.0, "median_lifetime_ps": 11, "percent_of_heat_capacity_that_carries_half_the_heat": 0.08}, "frequency_below_which_heat_is_carried_cm-1": {"50%": 82, "90%": 340}, "percent_of_heat_by_frequency_cm-1": {"0 to 50": 30, "50 to 100": 25, "100 to 150": 17, "150 to 200": 5, "200 to 250": 4, "250 to 300": 5, "300 to 350": 4, "350 to 400": 3, "400 to 450": 1, "450 to 500": 0, "over 500": 5}, "percent_of_heat_by_branch": {"1": 19, "2": 16, "3": 13, "4": 1, "5": 1, "6": 1, "7 to 66": 49}, "modes_that_carry_the_most_heat": [{"branch": 1, "at": "q = (1/9, 0, 0)", "equivalent_wavevectors": 2, "frequency_cm-1": 26, "speed_km_per_s": 3.1, "lifetime_ps": 26, "percent_of_heat": 3.1}, {"branch": 3, "at": "q = (0, 0, 1/3)", "equivalent_wavevectors": 2, "frequency_cm-1": 25, "speed_km_per_s": 4.5, "lifetime_ps": 20, "percent_of_heat": 2.4}, {"branch": 3, "at": "q = (0, 1/5, 0)", "equivalent_wavevectors": 2, "frequency_cm-1": 57, "speed_km_per_s": 6.2, "lifetime_ps": 5.5, "percent_of_heat": 2.4}, {"branch": 3, "at": "q = (0, 1/5, 1/3)", "equivalent_wavevectors": 4, "frequency_cm-1": 62, "speed_km_per_s": 5.7, "lifetime_ps": 3.9, "percent_of_heat": 2.3}, {"branch": 1, "at": "q = (0, 1/5, 1/3)", "equivalent_wavevectors": 4, "frequency_cm-1": 29, "speed_km_per_s": 2.6, "lifetime_ps": 16, "percent_of_heat": 2.0}, {"branch": 1, "at": "q = (0, 0, 1/3)", "equivalent_wavevectors": 2, "frequency_cm-1": 12, "speed_km_per_s": 2.1, "lifetime_ps": 77, "percent_of_heat": 2.0}, {"branch": 2, "at": "q = (1/9, 0, 1/3)", "equivalent_wavevectors": 4, "frequency_cm-1": 33, "speed_km_per_s": 2.8, "lifetime_ps": 11, "percent_of_heat": 1.8}, {"branch": 1, "at": "q = (1/9, 1/5, 1/3)", "equivalent_wavevectors": 8, "frequency_cm-1": 38, "speed_km_per_s": 2.7, "lifetime_ps": 6.3, "percent_of_heat": 1.6}], "heat_capacity_weighted_anharmonic_linewidth_percent_of_frequency": 5.9, "cubic_forces_at_classical_thermal_displacements_percent_of_harmonic": 20, "four_phonon_percent_of_heat_carrying_phonons_scattering": 13, "tunnelling_percent_of_conductivity": 30}, "ground_state": {"method": "r²SCAN", "program": "dft", "energy_above_hull_meV_per_atom": 0, "magnetic_order": "none"}, "notes_on_the_results": {"notes": ["The conductivity would be 11% higher without four-phonon scattering, and 1% lower in the relaxation-time approximation.", "Our own correction for the longest sound waves, which phono3py's mesh samples poorly, gives 8% of the conductivity.", "Tunnelling isn't calculated again for the mean values without four-phonon scattering, with one isotope of each element and in grains, but is held at 0.74 W/(m K).", "By the fitted force constants, the lowest optical mode at Γ is 65 cm⁻¹, moving the atoms mostly along a, with 78% of its kinetic energy on Ta and 19% on Ba; and the lowest mode of the waves that double the cell, at the zone-boundary point q = (0, 0, 1), is 26 cm⁻¹, moving the atoms mostly along a, with 67% of its kinetic energy on Ta, 14% on Sr and 12% on O. Under 40 cm⁻¹ the fit can be off by tens of cm⁻¹, and can hide a weak instability.", "At 600 K its phonons are strongly damped. Heat then also shifts their frequencies, which is left out, and can change the value by a third or more.", "A separate calculation of its harmonic spectrum, by frozen waves, found no imaginary mode at its own wavevectors."]}, "run_times": {"this_property": ["Drawing of randomly displaced supercells: 2 s on 4 vCPUs (AMD EPYC).", "r²SCAN single point, 62 runs: from 10 s (110 atoms, 2 k-points) to 35 s (110 atoms, 2×2×2 k-mesh) on 16 vCPUs (AMD EPYC), summing to 18 min.", "r²SCAN single point, 6 runs (88 atoms, 2 k-points): 24 to 32 s each on 4 vCPUs (AMD EPYC), summing to 2.8 min.", "r²SCAN DFPT permittivity and Born charges with their ground state (22 atoms, 36 k-points, further k-points of its own for the field's response): 18 s on 16 vCPUs (AMD EPYC).", "phono3py and FourPhonon, phonon Boltzmann transport with three-phonon scattering and randomly sampled four-phonon processes, after a fit of force constants to given forces (22 atoms, 270 three-phonon q-points): 5.5 min on 16 vCPUs (AMD EPYC).", "Together these used 6.5 vCPU-hours."]}}